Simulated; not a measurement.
{"formula": "VAlAsO", "space_group": "P4/nmm", "property": "Bader charges", "method": {"name": "r²SCAN, with Bader's analysis of the density", "program": "our DFT code", "known_error": "In our tests on over 100 crystals, our DFT code's and VASP's mean charges of an element differed by 0.01 e in the median, and by about 0.3 e at most, in perchlorates, where our DFT code's match a calculation with all the electrons."}, "notes": ["A Bader charge is not an oxidation state: in a salt it's usually smaller, and in an alloy it also counts how the atoms share the space.", "Our own script averages the atoms' charges, and gives any maximum of the density on a bond between two like atoms of a non-metal or metalloid to those atoms.", "Electrons between the atoms, as in an electride, count as an atom's unless the density has a maximum there.", "The remaining notes are on the crystal's structure and ground state.", "r²SCAN can give a metal moments that are too large, or that the real one lacks, and can choose the wrong order."], "values": {"mean_charges_e": {"V": 0.77, "Al": 2.37, "As": -1.38, "O": -1.77}, "mean_basin_volumes_Å3": {"V": 11.5, "Al": 5.6, "As": 24.8, "O": 12.4}}, "structure": {"origin_choice": 2, "cell": {"a": 3.565, "c": 8.549}, "sites": [["V", "2a", 0.75, 0.25, 0], ["Al", "2c", 0.25, 0.25, 0.4089], ["As", "2c", 0.25, 0.25, 0.7952], ["O", "2b", 0.75, 0.25, 0.5]], "relaxed_in": "r²SCAN", "starting_structure": "a calculated one from the Open Quantum Materials Database"}, "ground_state": {"method": "r²SCAN", "program": "our DFT code", "energy_above_hull_meV_per_atom": 578, "magnetic_order": "antiferromagnetic"}, "run_times": {"this_property": ["Our DFT code, r²SCAN single point with Bader charges (8 atoms, 784 k-points, spin-polarised): 92 s on 4 vCPUs (AMD EPYC)."]}}